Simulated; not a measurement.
{"reaction": "WCl5(PMe3) → WCl5 + PMe3", "what": "Loss of PMe3 from pentachloro(trimethylphosphine)tungsten as a neutral molecule, in the gas", "ligands": {"PMe3": "trimethylphosphine"}, "about": "Each species is calculated as one uncharged molecule in vacuum, in its lowest form found, whatever its form in a real solid, liquid or vapour. Molecules are chosen to fill series, and some have never been made.", "series": ["Loss of PMe3 from MCl5(PMe3) as a neutral molecule, in the gas", "Loss of L from WCl5L as a neutral molecule, in the gas"], "method": {"program": "The DFT code, in Gaussian basis sets, with all electrons and scalar relativity (X2C).", "structures": "Shapes, conformers and spins were searched with the learned potential OrbMol-v2. The lowest few of each spin were then relaxed in PBE0-D3(BJ), which also gave the harmonic vibrations. That used x2c-TZVPPall on C and H, and the energies' basis on other atoms.", "energies": "Single points on those structures, each with a search for lower electronic states, in x2c-TZVPPall (quadruple zeta from K on) with added diffuse functions, and with no counterpoise correction. Open shells are unrestricted, and so is a singlet where that lowers it. Each species has the spin that is lowest in ωB97M-V, which is the main method. ωB97M(2) is a double hybrid. Its second-order term can fail badly for a partly filled d shell, above all in the first row.", "CCSD(T)": "On restricted Hartree–Fock orbitals, in x2c-TZVPPall, plus MP2's change on going to x2c-QZVPPall with added diffuse functions. Hf to Hg instead have cc-pwCVTZ-PP and cc-pwCVQZ-PP, with core potentials. The valence is correlated, with any shells just under it, and the rest is frozen. It isn't extrapolated to a complete basis.", "thermal_terms": "An ideal gas at 1 bar, of rigid rotors with PBE0-D3(BJ)'s unscaled harmonic vibrations. The entropy of modes under about 100 cm⁻¹ is damped by Grimme's formula. Only one conformer counts, so entropies and free energies of floppy molecules are rough. All the methods share these terms, and the spin–orbit shift.", "charges_and_bond_orders": "Intrinsic charges and spin populations come from the DFT code's own form of intrinsic atomic orbitals, and bond orders are Wiberg–Mayer indices in similar orbitals.", "spin_orbit_coupling": "Its shift is that of self-consistent two-component PBE0, in a triple-zeta basis with spin–orbit core potentials on heavy atoms. A light degenerate radical has its first-order lowering instead, and a free F, Cl or Br atom has its hydride's shift plus that lowering (an atom's from the DFT code's built-in PBE atom)."}, "check_against_measurements": "On 25 measured binding enthalpies of neutral ligands (mostly CO on transition metals, and amines and ethers on group 13), ωB97M-V is off by a mean of 13 kJ/mol (12%), and misses the marks that were set beforehand. Its changes between like molecules are 52% off, and 23 of the 27 clear ones have the right sign. The other methods' mean errors are PBE0-D3(BJ) 14% (a miss), r²SCAN-D4 17% (a miss), ωB97M(2) 27% (a miss), CCSD(T) 9.9% on 18. CCSD(T)'s leaves out 2 cases with a free Cu atom or opposed spins, withheld by a rule made after this check showed that such values can be far off.", "check_of_the_search": "Of 139 random reactions that were searched again, with 2.5 times the effort and other random starts, 0 of 263 species and 2 of 32 saddles came out over 4 kJ/mol lower. The largest fall in a barrier was 41 kJ/mol (13%). The reaction enthalpies moved by a mean of 0.1 kJ/mol (0.04%). That leaves out 1 whose repeat hadn't ended.", "doubts": ["WCl5 has a degenerate ground state, whose spin–orbit lowering (about 13 kJ/mol to first order) is treated only roughly, and may be missed in part or wholly. Every method shares that error."], "products_less_reactants": {"enthalpy_at_298_K_kJ_per_mol": {"ωB97M-V": 144.5, "PBE0-D3(BJ)": 153.9, "r²SCAN-D4": 143.1, "ωB97M(2)": 151.1, "CCSD(T)": 145.6}, "agreement": "The 5 values agree on its sign. They span 11 kJ/mol, or 7% of ωB97M-V's.", "its_parts_kJ_per_mol": {"ωB97M-V electronic energy": 155.3, "spin–orbit shift": -3.0, "PBE0-D3(BJ) zero-point energy": -7.3, "heating to 298 K": -0.6}, "PBE0-D3(BJ)_entropy_at_298_K_J_per_mol_K": 165, "ωB97M-V_Gibbs_energy_at_1_bar_kJ_per_mol": {"298 K": 95, "500 K": 61, "700 K": 28}, "D3(BJ)_dispersion's_part_of_PBE0's_value_kJ_per_mol": 35.0}, "the_broken_bond_in_PBE0-D3(BJ)": {"ligand": "PMe3", "distances_Å": {"W–P": 2.58}, "bond_order": 0.53, "relaxed_force_constant_N_per_m": 130, "ligand's_intrinsic_charge_e": 0.4, "ligand's_Bader_charge_e": 0.3, "electronic_energy_to_part_the_unrelaxed_fragments_kJ_per_mol": 230, "their_relaxation_afterwards_kJ_per_mol": {"the rest": -53, "the ligand": -12}}, "ceilings_on_the_rate": {"method": "A rough ceiling, as no path was searched: the equilibrium constant, times the rate at which the two products would rejoin if every collision of hard spheres 5 Å across did so, and at most kT/h. A barrier to rejoining, a change of spin or the need to line up makes the real rate lower, perhaps by powers of ten. It's the forward rate alone, in the high-pressure limit, so a small molecule at a reactor's pressure can be far slower, and a surface far faster. The rates aren't checked against measurements, and an error of 10 kJ/mol changes one 8-fold at 300 °C. The methods share their entropies, whose error can be tenfold too, and isn't in the spread.", "200 °C": {"log10_of_the_rate_per_s": {"ωB97M-V": 2.4, "PBE0-D3(BJ)": 1.4, "r²SCAN-D4": 2.6, "ωB97M(2)": 1.7, "CCSD(T)": 2.3}, "spread_across_methods_in_powers_of_ten": 1.2, "in_ωB97M-V": {"set_by": "the products' parting", "ΔH_kJ_per_mol": 142, "log10_of_the_prefactor_of_exp(−ΔH/RT)_per_s": 18.1}}, "300 °C": {"log10_of_the_rate_per_s": {"ωB97M-V": 5.2, "PBE0-D3(BJ)": 4.3, "r²SCAN-D4": 5.3, "ωB97M(2)": 4.6, "CCSD(T)": 5.1}, "spread_across_methods_in_powers_of_ten": 1.0, "in_ωB97M-V": {"set_by": "the products' parting", "ΔH_kJ_per_mol": 140, "log10_of_the_prefactor_of_exp(−ΔH/RT)_per_s": 18.0}}, "400 °C": {"log10_of_the_rate_per_s": {"ωB97M-V": 7.1, "PBE0-D3(BJ)": 6.4, "r²SCAN-D4": 7.2, "ωB97M(2)": 6.6, "CCSD(T)": 7.0}, "spread_across_methods_in_powers_of_ten": 0.8, "in_ωB97M-V": {"set_by": "the products' parting", "ΔH_kJ_per_mol": 139, "log10_of_the_prefactor_of_exp(−ΔH/RT)_per_s": 17.9}}}, "species": [{"species": "WCl5(PMe3)", "name": "pentachloro(trimethylphosphine)tungsten", "formula": "C3H9Cl5PW", "spin": "doublet", "⟨S²⟩_in_ωB97M-V": 0.755, "starts_relaxed": {"by the learned potential": 40, "by DFT, until clearly higher": 2}, "in_PBE0-D3(BJ)": {"bonds_to_the_centre": [{"ligand": "Cl", "count": 2, "distances_Å": {"W–Cl": 2.326}, "bond_order": 0.83, "relaxed_force_constant_N_per_m": 196, "ligand's_intrinsic_charge_e": -0.36}, {"ligand": "Cl", "count": 1, "distances_Å": {"W–Cl": 2.303}, "bond_order": 0.88, "relaxed_force_constant_N_per_m": 178, "ligand's_intrinsic_charge_e": -0.29}, {"ligand": "Cl", "count": 1, "distances_Å": {"W–Cl": 2.275}, "bond_order": 0.95, "relaxed_force_constant_N_per_m": 221, "ligand's_intrinsic_charge_e": -0.26}, {"ligand": "Cl", "count": 1, "distances_Å": {"W–Cl": 2.285}, "bond_order": 0.89, "relaxed_force_constant_N_per_m": 225, "ligand's_intrinsic_charge_e": -0.3}, {"ligand": "PMe3", "count": 1, "distances_Å": {"W–P": 2.58}, "bond_order": 0.53, "relaxed_force_constant_N_per_m": 130, "ligand's_intrinsic_charge_e": 0.4}], "angles_degrees": {"Cl–W–Cl": [89, 91, 92, 95, 103, 163, 176], "Cl–W–P": [78, 85, 88, 172]}, "centre's_charge_e": {"intrinsic": 1.17, "Bader": 2.27}, "centre's_intrinsic_spin_population": 0.86, "dipole_moment_D": 6.93, "highest_filled_level_eV": -6.39, "orbital_gap_eV": 2.41, "zero_point_energy_kJ_per_mol": 319.7, "entropy_at_298_K_J_per_mol_K": 557, "strongest_harmonic_infrared_bands_[cm⁻¹,km/mol]": [[346, 236], [369, 122], [966, 39], [976, 125], [1313, 41]], "atoms_Å": "W 0.000 0.000 0.000; Cl 0.056 -2.255 -0.568; Cl 0.024 2.214 0.712; Cl 1.392 0.514 -1.762; Cl -0.774 -0.595 2.055; Cl -1.926 0.325 -1.186; C 3.350 -1.533 0.223; P 2.338 -0.282 1.054; C 2.377 -0.775 2.797; C 3.330 1.231 1.005; H 4.341 -1.574 0.677; H 2.860 -2.502 0.309; H 3.438 -1.284 -0.833; H 1.868 -1.731 2.917; H 3.409 -0.863 3.138; H 1.855 -0.030 3.397; H 3.419 1.574 -0.025; H 4.322 1.042 1.418; H 2.828 2.006 1.583"}}, {"species": "WCl5", "name": "tungsten pentachloride", "formula": "Cl5W", "spin": "doublet", "⟨S²⟩_in_ωB97M-V": 0.755, "starts_relaxed": {"by the learned potential": 16, "by DFT, until clearly higher": 6}, "in_PBE0-D3(BJ)": {"bonds_to_the_centre": [{"ligand": "Cl", "count": 2, "distances_Å": {"W–Cl": 2.3}, "bond_order": 0.88, "relaxed_force_constant_N_per_m": 226, "ligand's_intrinsic_charge_e": -0.32}, {"ligand": "Cl", "count": 2, "distances_Å": {"W–Cl": 2.233}, "bond_order": 1.04, "relaxed_force_constant_N_per_m": 250, "ligand's_intrinsic_charge_e": -0.21}, {"ligand": "Cl", "count": 1, "distances_Å": {"W–Cl": 2.219}, "bond_order": 1.07, "relaxed_force_constant_N_per_m": 264, "ligand's_intrinsic_charge_e": -0.18}], "angles_degrees": {"Cl–W–Cl": [89, 91, 116, 122, 177]}, "centre's_charge_e": {"intrinsic": 1.24, "Bader": 2.3}, "centre's_intrinsic_spin_population": 0.86, "dipole_moment_D": 0.67, "highest_filled_level_eV": -6.97, "orbital_gap_eV": 2.32, "zero_point_energy_kJ_per_mol": 17.0, "entropy_at_298_K_J_per_mol_K": 407, "strongest_harmonic_infrared_bands_[cm⁻¹,km/mol]": [[120, 22], [369, 156], [397, 149], [417, 9], [426, 81]], "atoms_Å": "W 0.000 0.000 0.000; Cl 0.737 0.326 -2.154; Cl -2.106 0.159 -0.725; Cl -0.787 -0.233 2.148; Cl 1.057 -1.947 0.122; Cl 0.979 1.917 0.596"}}, {"species": "PMe3", "name": "trimethylphosphine", "formula": "C3H9P", "smiles": "CP(C)C", "spin": "singlet"}], "run_times": ["search over shapes, conformers and spins, with the learned potential OrbMol-v2, 3 runs (6 to 19 atoms): 15 to 72 s each on 4 vCPUs (AMD EPYC, Intel Xeon).", "PBE0-D3(BJ) relaxations and vibrations, in the DFT code (19 atoms): 1,744 s on 16 vCPUs (AMD EPYC).", "single points in four functionals, with PBE0's charges and bond orders, in the DFT code (19 atoms): 399 s on 16 vCPUs (AMD EPYC).", "PBE0-D3(BJ) relaxations and vibrations, in the DFT code, 2 runs (6 to 13 atoms): 23 to 1,772 s each on 4 vCPUs (AMD EPYC).", "single points in four functionals, with PBE0's charges and bond orders, in the DFT code, 2 runs (6 to 13 atoms): 56 to 186 s each on 4 vCPUs (AMD EPYC).", "PBE0 single points without and with spin–orbit coupling, in the DFT code (19 atoms): 325 s on 8 vCPUs (AMD EPYC).", "CCSD(T) in a triple-zeta basis, and MP2 in a quadruple-zeta one, in the DFT code (19 atoms): 229 s on one H200.", "PBE0 single points without and with spin–orbit coupling, in the DFT code, 2 runs (6 to 13 atoms): 5 to 89 s each on 4 vCPUs (AMD EPYC).", "CCSD(T) in a triple-zeta basis, and MP2 in a quadruple-zeta one, in the DFT code, 2 runs (6 to 13 atoms): 18 to 639 s each on 16 vCPUs (AMD EPYC).", "PBE0-D3(BJ) single points of the two unrelaxed fragments, in the DFT code (6 atoms): 32 s on 8 vCPUs (AMD EPYC)."]}